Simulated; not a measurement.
{"formula": "KIn5Cl6", "space_group": "C2/m", "property": "Bader charges", "method": {"name": "r²SCAN+rVV10, with Bader's analysis of the density", "program": "our DFT code", "known_error": "In our tests on over 100 crystals, our DFT code's and VASP's mean charges of an element differed by 0.01 e in the median, and by about 0.3 e at most, in perchlorates, where our DFT code's match a calculation with all the electrons."}, "notes": ["Sites are numbered by element in the order of the structure's list, and are given only where an element's atoms differ by 0.05 e or more.", "A Bader charge is not an oxidation state: in a salt it's usually smaller, and in an alloy it also counts how the atoms share the space.", "Our own script averages the atoms' charges, and gives any maximum of the density on a bond between two like atoms of a non-metal or metalloid to those atoms.", "The remaining notes are on the crystal's structure and ground state.", "The gap of a halide in r²SCAN+rVV10 is typically 25 to 35% too narrow, by our tests."], "caution": "The crystal's structure or ground state is in some doubt; see the notes after the results.", "values": {"mean_charges_e": {"K": 0.84, "In": 0.75, "Cl": -0.77}, "charges_of_unlike_sites_e": {"In1": 0.71, "In2": 0.74, "In3": 0.78}, "mean_basin_volumes_Å3": {"K": 20.0, "In": 29.2, "Cl": 31.6}}, "structure": {"cell": {"a": 7.9, "b": 11.594, "c": 7.892, "beta": 100.39}, "sites": [["K", "2a", 0, 0, 0], ["In", "2d", 0, 0.5, 0.5], ["In", "4g", 0, 0.3523, 0], ["In", "4h", 0, 0.1957, 0.5], ["Cl", "4i", 0.185, 0, 0.6735], ["Cl", "8j", 0.2104, 0.1808, 0.2076]], "relaxed_in": "r²SCAN+rVV10", "starting_structure": "a calculated one from the Alexandria database"}, "ground_state": {"method": "r²SCAN+rVV10", "program": "our DFT code", "energy_above_hull_meV_per_atom": 76, "magnetic_order": "none"}, "notes_on_the_results": {"notes": ["The remaining notes are on the crystal's structure and ground state.", "The crystal's relaxation moved far from the starting structure."]}, "run_times": {"this_property": ["Our DFT code, r²SCAN+rVV10 single point with Bader charges (12 atoms, 135 k-points): 12 s on 16 vCPUs (Intel Xeon)."]}}